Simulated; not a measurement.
{"formula": "Y3In", "space_group": "I4/mmm", "property": "plasma frequency and Fermi velocity", "method": {"name": "r²SCAN", "program": "The DFT code and BoltzTraP2 26.3.1", "known_error": "In our tests on 28 metals, its plasma frequencies missed the measured ones by 13% in the median and were mostly too high, most of all in the magnets Fe and FeSn, at 1.7 and 2.6 times the measured."}, "notes": ["BoltzTraP2 interpolated the bands from 212 irreducible k-points. The sums over the Fermi surface are at 300 K, without spin–orbit coupling. The plasma frequency is Drude's, unscreened. All electrons are taken to have one mean free path λ, which isn't calculated. Correlations that make electrons heavier are left out.", "These are the figures of the magnetic order that is given, and can change much with that order.", "The remaining notes are on the crystal's structure and ground state.", "r²SCAN can give a metal moments that are too large, or that the real one lacks, and can choose the wrong order."], "caution": "The crystal's structure or ground state is in some doubt; see the notes after the results.", "structure": {"cell": {"a": 4.828, "c": 19.896}, "sites": [["Y", "4c", 0, 0.5, 0], ["Y", "4d", 0, 0.5, 0.25], ["Y", "4e", 0, 0, 0.1216], ["In", "4e", 0, 0, 0.3756]], "relaxed_in": "r²SCAN", "starting_structure": "a calculated one from the Alexandria database"}, "values": {"plasma_frequency_eV": 1.28, "rms_fermi_velocity_1e5_m_per_s": 1.71, "resistivity_times_mean_free_path_1e-16_ohm_m2": 59.9, "lowest_plasma_frequency_eV": 1.26, "highest_plasma_frequency_eV": 1.3, "resistivity_times_mean_free_path_along_best_axis_1e-16_ohm_m2": 57.1, "resistivity_times_mean_free_path_along_worst_axis_1e-16_ohm_m2": 66.5}, "ground_state": {"method": "r²SCAN", "program": "dft", "energy_above_hull_meV_per_atom": 62, "magnetic_order": "antiferromagnetic"}, "notes_on_the_results": {"notes": ["The plasma frequency is 1.30 eV in the ab plane and 1.26 along c, with a root mean square of 1.28. On their own k-mesh, these sums have 0.63 states per eV and atom at the Fermi level.", "The resistivity times λ is 57.1 × 10⁻¹⁶ Ω m² in the ab plane and 66.5 along c, with a harmonic mean of 59.9.", "The remaining notes are on the crystal's structure and ground state.", "Another structure of this formula, one from the Materials Project in space group P6_3/mmc, lies 42 meV per atom below the crystal.", "In its magnetic order, a distortion shifts atoms by up to 0.01 Å, which is averaged out in the structure that is given."]}, "run_times": {"this_property": ["r²SCAN single point with band energies, 5 runs (8 atoms, 400 k-points, spin-polarised): from 24 s to 65 s (both of those: bands at 320 k-points) on 16 vCPUs, summing to 3.6 min.", "BoltzTraP2, band interpolation and Boltzmann transport, 3 runs (8 atoms): from 3 s (14 bands, 108 irreducible k-points) to 4 s (13 bands, 212 irreducible k-points) on 4 vCPUs (Intel Xeon), summing to 11 s.", "Together these used 59 vCPU-minutes."]}}